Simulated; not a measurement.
{"formula": "C12H14FeN4O6", "space_group": "P-1", "property": "Bader charges", "method": {"name": "r²SCAN+rVV10, with Bader's analysis of the density", "program": "our DFT code", "known_error": "In our tests on over 100 crystals, our DFT code's and VASP's mean charges of an element differed by 0.01 e in the median, and by about 0.3 e at most, in perchlorates, where our DFT code's match a calculation with all the electrons."}, "notes": ["Sites are numbered by element in the order of the structure's list, and are given only where an element's atoms differ by 0.05 e or more.", "A Bader charge is not an oxidation state: in a salt it's usually smaller, and in an alloy it also counts how the atoms share the space.", "Our own script averages the atoms' charges, and gives any maximum of the density on a bond between two like atoms of a non-metal or metalloid to those atoms.", "The remaining notes are on the crystal's structure and ground state.", "Without a U, the gap in r²SCAN+rVV10 of a compound with moments on an open d shell can be several times too narrow.", "r²SCAN+rVV10 can choose the wrong magnetic order, or give one to a crystal that really has none."], "structure": {"cell": {"a": 5.021, "b": 6.241, "c": 12.153, "alpha": 104.09, "beta": 90.56, "gamma": 111.97}, "sites": [["Fe", "1a", 0, 0, 0], ["C", "2i", 0.0054, 0.1097, 0.7817], ["C", "2i", 0.0448, 0.1092, 0.6689], ["C", "2i", 0.1496, 0.7533, 0.1469], ["C", "2i", 0.2233, 0.8424, 0.7682], ["C", "2i", 0.2596, 0.8418, 0.6544], ["C", "2i", 0.3942, 0.6873, 0.5838], ["O", "2i", 0.172, 0.7748, 0.0448], ["O", "2i", 0.2498, 0.634, 0.1896], ["O", "2i", 0.3947, 0.2955, 0.0685], ["N", "2i", 0.0979, 0.9758, 0.8317], ["N", "2i", 0.1709, 0.9768, 0.6049], ["H", "2i", 0.0343, 0.7854, 0.3713], ["H", "2i", 0.2272, 0.5273, 0.5274], ["H", "2i", 0.3006, 0.737, 0.8088], ["H", "2i", 0.3734, 0.4461, 0.1086], ["H", "2i", 0.4627, 0.2163, 0.4706], ["H", "2i", 0.4369, 0.6799, 0.9741], ["H", "2i", 0.487, 0.373, 0.3632]], "relaxed_in": "r²SCAN+rVV10", "starting_structure": "a measured one from the Crystallography Open Database"}, "values": {"mean_charges_e": {"Fe": 1.61, "C": 0.65, "O": -1.27, "N": -1.29, "H": 0.24}, "charges_of_unlike_sites_e": {"C1": 0.49, "C2": 0.6, "C3": 1.74, "C4": 0.54, "C5": 0.57, "C6": -0.03, "N1": -1.33, "N2": -1.25, "H1": 0.11, "H2": 0.04, "H3": 0.13, "H4": 0.65, "H5": 0.08, "H6": 0.63, "H7": 0.03}, "mean_basin_volumes_Å3": {"Fe": 9.2, "C": 8.4, "O": 16.3, "N": 14.4, "H": 5.1}}, "ground_state": {"method": "r²SCAN+rVV10", "program": "our DFT code", "energy_above_hull_meV_per_atom": 184, "magnetic_order": "antiferromagnetic"}, "notes_on_the_results": {"notes": ["The remaining notes are on the crystal's structure and ground state.", "Its volume ends 8% smaller than in the measured structure from which it began. The calculation leaves out thermal and zero-point expansion."]}, "run_times": {"this_property": ["Our DFT code, r²SCAN+rVV10 single point with Bader charges (74 atoms, 72 k-points, spin-polarised): 2.9 min on 16 vCPUs (AMD EPYC)."]}}